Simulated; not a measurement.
{"formula": "V3Mn", "space_group": "Pm-3n", "property": "electric field gradients and quadrupole couplings", "method": {"name": "r²SCAN", "program": "dft", "known_error": "In our tests on 74 crystals, none a known magnet or with a U, 83 quadrupole couplings lay typically 10% from the measured ones, but small ones can be far off, and in four salts with nearly degenerate d orbitals Fe's Mössbauer splittings were mostly 1.6 to 3 times too large."}, "notes": ["The gradients are for atoms at rest. Vzz is the tensor's principal value of largest size. A coupling is the size of eQVzz/h, for the isotope's tabulated quadrupole moment Q (Stone, IAEA, INDC(NDS)-0833, 2021).", "The gradients are those of the magnetic state, whose order, uneven filling of the orbitals or slight distortion can give a site a gradient or an asymmetry that the structure's symmetry forbids. Where it makes a site's atoms differ, the largest is given. An NQR line leaves out the hyperfine field of that order, which would split it.", "The remaining notes are on the crystal's structure and ground state.", "r²SCAN can give a metal moments that are too large, or that the real one lacks, and can choose the wrong order."], "structure": {"cell": {"a": 4.709}, "sites": [["V", "6c", 0.25, 0, 0.5], ["Mn", "2a", 0, 0, 0]], "relaxed_in": "r²SCAN", "starting_structure": "a calculated one from the Alexandria database"}, "values": {"sites": {"V": {"Vzz_1e21_V_per_m2": 4.81, "asymmetry": 0.0, "Vzz_axis": "along ⟨100⟩ (towards a neighbouring V)", "isotope": "51V", "quadrupole_coupling_size_MHz": 6.05, "highest_NQR_line_MHz": 1.3}, "Mn": {"Vzz_1e21_V_per_m2": 0.0}}}, "ground_state": {"method": "r²SCAN", "program": "dft", "energy_above_hull_meV_per_atom": 56, "magnetic_order": "ferrimagnetic"}, "notes_on_the_results": {"notes": ["Among the atoms of V, Vzz lies along 3 different directions.", "By Löwdin's projections, V's d orbitals hold 4.04 electrons, and dxy + dx²−y² − (dxz + dyz)/2 − dz² is −0.27, with z along the axis of Vzz. These counts move charge from anions to cations, so they compare only between sites with like neighbours, and to about 0.03 electron. A positive imbalance makes Vzz more positive, but uneven p orbitals, which aren't counted, often outweigh it.", "The remaining notes are on the crystal's structure and ground state.", "Another structure of this formula, one from Alexandria in space group Immm, lies 39 meV per atom below the crystal."]}, "run_times": {"this_property": ["r²SCAN single point with electric field gradients (8 atoms, 4,000 k-points, spin-polarised): 36 s on 16 vCPUs (Intel Xeon).", "r²SCAN single point with electric field gradients (8 atoms, 2,048 k-points, spin-polarised): 80 s on 4 vCPUs (Intel Xeon).", "r²SCAN single point (8 atoms, 864 k-points, spin-polarised): 45 s on 4 vCPUs (Intel Xeon).", "Together these used 18 vCPU-minutes."]}}